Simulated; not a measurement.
{"formula": "K4AtBr3", "space_group": "Cmmm", "property": "spin–orbit splittings at the band edges", "method": {"name": "r²SCAN with spin–orbit coupling", "program": "dft", "known_error": "In our tests on 11 semiconductors with no atom heavier than tellurium, r²SCAN's split-off energies were typically 5% under the measured ones (in Carrier and Wei, arXiv:cond-mat/0403409), while its gaps are usually too narrow, and its spin splittings have had only one test against measurement (Sakano et al., arXiv:1205.3005)."}, "notes": ["The bands, and so the gap, were made self-consistent with spin–orbit coupling, with no atom moved.", "The crystal has an inversion, which with time reversal keeps every level twofold, so no band's spins are split.", "The remaining notes are on the crystal's structure and ground state.", "Nearly all the compounds of At from which the hull is built are copies of like elements' compounds, so a missing competing phase is likelier than usual.", "Spin–orbit coupling, left out unless a result names it, is strong in At. In our r²SCAN tests it raised four astatides' formation energies by 0.2 eV per At atom, lowered KAtF₄'s by as much, and narrowed the astatides' gaps by up to 0.9 eV.", "The gap in r²SCAN+rVV10 is typically 20 to 30% too narrow, by our tests.", "With spin–orbit coupling a gap in r²SCAN+rVV10 is usually too narrow, so it needn't be nearer the real one than the gap without."], "structure": {"cell": {"a": 9.496, "b": 13.424, "c": 4.743}, "sites": [["K", "4g", 0.2333, 0, 0], ["K", "4j", 0, 0.242, 0.5], ["At", "2c", 0.5, 0, 0.5], ["Br", "2d", 0, 0, 0.5], ["Br", "4e", 0.25, 0.25, 0]], "relaxed_in": "r²SCAN+rVV10", "starting_structure": "a guess, made by putting other elements into another crystal's structure, with its cell estimated from like compounds, by learned potentials and a fit to DFT's volumes"}, "values": {"r²SCAN_gap_without_the_coupling_eV": 4.07, "r²SCAN_gap_with_the_coupling_eV": 3.42, "valence_top_at": "Γ", "conduction_bottom_at": "Γ", "valence_spin_splitting_meV": 0, "valence_spin_splitting_coefficient_α_eV_Å": 0, "conduction_spin_splitting_meV": 0, "conduction_spin_splitting_coefficient_α_eV_Å": 0}, "ground_state": {"method": "r²SCAN+rVV10", "program": "dft", "energy_above_hull_meV_per_atom": 16, "magnetic_order": "none"}, "notes_on_the_results": {"notes": ["Without the coupling, the valence edge at Γ has three levels within 358 meV. With it, the second pair of levels there lies 344 meV lower than the first, and the third 1.47 eV lower. The closest fit to one threefold level has a split-off energy of 1.27 eV. That doesn't count as a value, since levels so far apart may be unrelated, and fit by chance.", "Without the coupling, the conduction edge isn't a threefold level that lies clear of the other bands, so it gets no split-off energy."]}, "run_times": {"this_property": ["r²SCAN single point, 2 runs (8 atoms): 5 s (32 k-points) and 10 s (120 k-points) on 4 vCPUs (Intel Xeon).", "r²SCAN single point with band energies, 2 runs (8 atoms, 32 k-points): 5 s (bands at 4 k-points) and 21 s (bands at 64 k-points) on 4 vCPUs (Intel Xeon).", "r²SCAN+SOC single point with band energies (8 atoms, 32 k-points, with a search for the band edges over many further k-points): 46 s on 16 vCPUs (AMD EPYC).", "Together these used 15 vCPU-minutes."]}}